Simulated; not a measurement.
{"formula": "MgCdTe2", "space_group": "P-4m2", "property": "orbital make-up of the electronic states", "method": {"name": "r²SCAN+rVV10, with Löwdin's projections of the states", "program": "our DFT code", "known_error": "In our tests on 61 crystals, our DFT code and VASP agreed within 0.05 eV on a centre and 1 point on a share nine times in ten, but another choice of orbitals often changes a share by 10 to 60% of itself, and typically moves a centre by 0.1 eV, or by 0.3 for an early metal's d and 0.7 for a metal's p."}, "notes": ["Our DFT code projects the states on free atoms' orbitals, made orthogonal by Löwdin's method, and our own script averages over energy, so counts and shares are approximate.", "A shell's centre is the mean energy of the middle 80% of its filled states, over all its element's atoms, and its marks are the means around their 10% and 90% points. Its count includes its share of the bonds, so a formally empty shell has one too.", "In our tests against measurement (in arXiv:1505.05245 and arXiv:2007.11150), r²SCAN put the d states of Zn and Cd 1.6 to 3.2 eV too high.", "Energies are from the valence-band top, and states are counted down to −17 eV. A shell may have gaps between its marks, so its centre is a mean and needn't be a level. Weight in a distant band can pull a mark far out, and the centre too.", "The shares of the highest filled and the lowest empty state are means over any states that are degenerate with them. Those within 0.3 eV can differ, since a flatter band nearby can outweigh that state.", "These states are calculated without spin–orbit coupling, which would split Te 5p.", "The remaining notes are on the crystal's structure and ground state.", "The gap in r²SCAN+rVV10 is typically 20 to 30% too narrow, by our tests.", "With spin–orbit coupling a gap in r²SCAN+rVV10 is usually too narrow, so it needn't be nearer the real one than the gap without."], "caution": "Some of these results are doubtful; see the notes after them.", "structure": {"cell": {"a": 4.589, "c": 6.454}, "sites": [["Mg", "1a", 0, 0, 0], ["Cd", "1c", 0.5, 0.5, 0.5], ["Te", "2g", 0, 0.5, 0.2445]], "relaxed_in": "r²SCAN+rVV10", "starting_structure": "a calculated one from the Materials Project"}, "values": {"filled_shells": {"Cd 4d": {"electrons_per_atom": 10.0, "centre_eV": -7.98, "lower_mark_eV": -8.3, "upper_mark_eV": -7.8}, "Te 5s": {"electrons_per_atom": 1.9, "centre_eV": -10.4, "lower_mark_eV": -10.7, "upper_mark_eV": -8.3}, "Te 5p": {"electrons_per_atom": 5.2, "centre_eV": -1.68, "lower_mark_eV": -3.5, "upper_mark_eV": -0.5}}, "shares_within_0.3_eV_of_the_valence_band_top_percent": {"Te 5p": 95, "Cd 4d": 2, "the rest": 3}, "shares_within_0.3_eV_of_the_conduction_band_bottom_percent": {"Te 5s": 23, "Te 5p": 12, "the rest": 65}, "shares_of_the_highest_filled_state_percent": {"Te 5p": 96, "Cd 4d": 2, "the rest": 2}, "shares_of_the_lowest_empty_state_percent": {"Te 5s": 26, "Te 5p": 6, "the rest": 68}}, "ground_state": {"method": "r²SCAN+rVV10", "program": "our DFT code", "energy_above_hull_meV_per_atom": 3, "magnetic_order": "none"}, "notes_on_the_results": {"notes": ["At the conduction-band bottom the band is so light that few k-points lie near it, so the shares within 0.3 eV of it may be off by 10 points.", "The rest of the states lies in shells that aren't named, such as most elements' outer s, or in no orbital, as between the atoms. At the conduction-band bottom it is so large that the named shells are a poor description. Most metals' empty p shells aren't projected on, so their neighbours' counts and shares take in part of that weight."]}, "run_times": {"this_property": ["Our DFT code, r²SCAN+rVV10 single point with density of states (4 atoms, 144 k-points, 1,296-point k-mesh for the density of states): 17 s on 4 vCPUs (AMD EPYC)."]}}